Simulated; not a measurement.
{"formula": "K4HgBr6", "space_group": "P4/mnc", "property": "relaxed structure and formation energy", "method": {"name": "r²SCAN+rVV10", "program": "dft"}, "notes": ["A learned potential took the relaxation's first steps, and DFT finished it. No distortion of lower symmetry was looked for, except any that an order of spins or orbitals brings, so the crystal may be unstable against one.", "The values with spin–orbit coupling rest on a further run, with no atom moved. All the others leave it out.", "The hull is built from a list of measured and predicted phases of these elements, in the same method. Most of those were relaxed by a learned potential and then loosely by DFT, which in a few left the potential's cell as it was.", "A label such as Br1 counts that element's sites, in the structure's order.", "The formation energy is relative to bcc K, solid Hg and solid Br₂.", "Our list of phases has no other structure of this formula, so none was compared.", "The gap of a halide in r²SCAN+rVV10 is typically 25 to 35% too narrow, by our tests."], "structure": {"cell": {"a": 8.851, "c": 8.694}, "sites": [["K", "8g", 0.1534, 0.6534, 0.25], ["Hg", "2a", 0, 0, 0], ["Br", "4e", 0, 0, 0.2924], ["Br", "8h", 0.1283, 0.3266, 0]], "relaxed_in": "r²SCAN+rVV10", "before_relaxation": {"source": "a guess, made by putting other elements into another crystal's structure, and relaxing or resizing it with learned potentials", "space_group": "P4/mnc", "cell": {"a": 8.959, "c": 8.803}, "sites": [["K", "8g", 0.154, 0.654, 0.25], ["Hg", "2a", 0, 0, 0], ["Br", "4e", 0, 0, 0.2897], ["Br", "8h", 0.1261, 0.3238, 0]]}}, "values": {"formation_energy_eV_per_atom": -1.603, "energy_above_hull_meV_per_atom": 0, "cohesive_energy_eV_per_atom": 2.81, "band_gap_eV": 2.47, "gap_is_direct": false, "least_direct_gap_eV": 2.61, "density_g_per_cm3": 4.08, "volume_Å3_per_atom": 30.95, "magnetic_order": "none", "formation_energy_with_spin_orbit_eV_per_atom": -1.599, "band_gap_with_spin_orbit_eV": 2.43, "least_direct_gap_with_spin_orbit_eV": 2.59, "dimensions_of_bonding": 3, "is_polar": false, "nearest_neighbours_Å": {"Hg–Br": 2.54, "K–Br": 3.29}, "neighbours": {"K": "8 Br at 3.29 to 3.62 Å", "Hg": "6 Br (2 at 2.54 and 4 at 3.11 Å, the nearest two 180° apart)", "Br1": "1 Hg at 2.54 Å and 4 K at 3.37 Å", "Br2": "1 Hg at 3.11 Å and 6 K (2 at 3.29, 2 at 3.31 and 2 at 3.62 Å)"}, "shortest_distances_of_other_pairs_Å": {"K–K": 3.84, "K–Hg": 4.0}, "lowest_mixture_of_other_formulas": [{"formula": "KBr", "space_group": "Fm-3m", "share_of_atoms": 0.545, "formation_energy_eV_per_atom": -1.979, "structure_is_from": "the Materials Project"}, {"formula": "KHgBr3", "space_group": "Pnma", "share_of_atoms": 0.455, "formation_energy_eV_per_atom": -1.136, "structure_is_by_analogy": true}], "energy_above_that_mixture_meV_per_atom": -7}, "notes_on_the_results": {"notes": ["The relaxed crystal is itself among the listed phases, one built by analogy with a form of Tl₄HgBr₆.", "No moments survive from a start with parallel spins.", "The band gap is indirect, from R to Γ. The least direct gap lies at Γ."], "on_the_method": {"known_error": "On compounds with a large volume per atom in our tests, it missed measured formation enthalpies by 0.06 eV per atom and volumes by 1.7% on average. Its competing phases and elements may have used any of our builds. Put on one zero, their energies agreed within 0.13 meV per atom in nine of ten, but about one magnetic run in fifty ended in another state."}}, "run_times": {"relaxation_and_ground_state": ["The learned potential PET-MAD, first guess at the structure, which DFT may not use (22 atoms): 8 s on 4 vCPUs (Intel Xeon).", "r²SCAN+rVV10 single point (22 atoms, 3×3×3 k-mesh, spin-polarised): 23 s on 16 vCPUs (Intel Xeon).", "r²SCAN+rVV10 single point, 2 runs (22 atoms): 19 s (3×3×3 k-mesh) and 35 s (54 k-points) on 4 vCPUs (Intel Xeon).", "r²SCAN+rVV10 relaxation (22 atoms, 3×3×3 k-mesh, 6 steps): 20 s on 16 vCPUs (Intel Xeon).", "r²SCAN+rVV10 single point with band energies, 4 runs (22 atoms, 3×3×3 k-mesh): from 12 s (bands at 12 k-points) to 27 s (bands at 53 k-points) on 16 vCPUs (Intel Xeon), summing to 66 s.", "r²SCAN+rVV10+SOC single point with band energies (22 atoms, 3×3×3 k-mesh, bands at 12 k-points): 33 s on 16 vCPUs (Intel Xeon).", "Together these used 42 vCPU-minutes."]}}